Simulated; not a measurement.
{"material": "Pt(111) on V₂O₅(001) (shcherbinaite structure)", "family": "metal films on oxides and halides", "design": {"metal": "Pt(111)", "substrate": "V2O5(001)"}, "interface": "Pt(111) on V₂O₅(001) (shcherbinaite structure)", "metal_structure": "fcc", "model": "A clean film on a clean face, at 0 K. It is strained to a common cell with at least six of its atoms to a layer, and never to a smaller one or a multiple of that, even where the two lattices match, so it usually meets the face at many different sites. The work of adhesion is the work to part them, or twice the metal's surface energy if that is less. The contact angle follows from it by the Young–Dupré equation.", "method": "r²SCAN+rVV10 with PAW at 450 eV, in the DFT code. The learned potential PET-MAD searched for the face's reconstruction and the film's placing, and DFT relaxed the lowest that it found, with the ceramic's lower half held and the film's outer layers rigid. There is no dipole correction. Each material's crystal and surface energy, and an insulator's band edges, were calculated once beforehand, and aren't among this design's timed runs.", "check_against_measurements": {"summary": "The work of adhesion was compared with published wetting, mostly read at second hand (Harding 1970, Ogino 1973, Li 1992, Gladkikh 2015, and others). Nearly all is of liquid drops, whose works were divided by 0.78, the median ratio of the liquids' measured tensions to the calculated surface energies. On 46 pairs, changes were 0.73 J/m² off, against 0.84 for predicting none, but changes of substrate alone were no better than predicting none, and Fe, Co and Ni on silica came out about 1 J/m² too low. So the least change is supported only for a change of metal. A single contact angle, fitted to all pairs, does better, at 0.60. Pairs that reacted in the laboratory were left out, though some are allowed here, such as Ti on MgO. The angle was not scored, and the height and the barrier are unchecked. Three pairs that were found later, on Y₂O₃ and BaTiO₃, were missed by 0.4 to 0.6 J/m², and leave those figures nearly as they are. Only 16 of the listed crystals were compared, so the rest are unchecked, as are films of Sb, Bi and compounds.", "properties": {"work of adhesion": {"bar": "missed, with an error in a change of 0.73 J/m² where at most 0.45 was allowed, and 73% of signs right where 80% were needed", "least_change_taken_as_resolved": "0.8 J/m²"}}, "failed": {"a work of adhesion's change between two substrates": "an error in a change of 0.68 J/m², against a bar of 0.45 and 0.60 for predicting no change"}}, "known_limit": "The work to part is the strained film's, while the metal's surface energy is the unstrained one. The contact angle, the cap on the work of adhesion and any interface energy therefore mix the two, and may be biased where the strain changes the film's area by over 5%, as it does in this cell. The size of that bias wasn't calculated.", "warnings": ["A barrier below about 1 eV may be no barrier at all, since r²SCAN's Fermi level stops near its own conduction edge, which lies up to 0.8 eV below HSE06's.", "There is no Hubbard U, and no spin unless the metal is a magnet, so electrons that pass to the oxide's cations are poorly described."], "work_of_adhesion_J_per_m2": 0.63, "work_to_part_J_per_m2": 0.63, "work_to_part_before_sides_relax_J_per_m2": 0.87, "work_to_part_by_PET_MAD_J_per_m2": 0.23, "given_back_as_sides_relax_J_per_m2": {"film": 0.07, "ceramic": 0.17}, "contact_angle_degrees": 134, "metal_surface_energy_J_per_m2": 2.1, "ceramic_surface_energy_mean_of_both_faces_J_per_m2": 0.26, "first_layer_above_highest_ceramic_atom_angstrom": 2.07, "first_layer_to_nearest_ceramic_atom": {"Pt–O": {"least_angstrom": 2.09, "mean_angstrom": 2.99, "film_atoms": 20, "film_atoms_near_the_least": 6, "near_means_within_angstrom": 0.35}, "Pt–V": {"least_angstrom": 3.71, "mean_angstrom": 4.22, "film_atoms": 20, "film_atoms_near_the_least": 6, "near_means_within_angstrom": 0.35}}, "in_the_top_angstrom_of_a_cell_of_the_bare_face": "2 O", "area_angstrom2": 122.6, "film_principal_strains": [-0.0228, -0.06], "angle_as_laid_between_film_shortest_in_plane_bond_and_face_shortest_repeat_degrees": 0.0, "k_mesh": [3, 2, 1], "electron_barrier_with_HSE06_edges_eV": 0.51, "ceramic_HSE06_gap_on_its_mesh_eV": 3.27, "barrier_range_over_the_middle_atoms_eV": 0.27, "barrier_definition": "The bulk's HSE06 conduction edge, lined up on the electrostatic potential at the slab's middle atoms, less the slab's r²SCAN+rVV10 Fermi level. The range is the span of those atoms' line-ups. That span is between single sites of a thin, relaxed slab, and isn't the mean's error. In 173 test designs the innermost atoms alone moved the mean by at most about 0.25 eV.", "bulk_HSE06_and_r2SCAN_edges_seconds_on_16_CPUs": 74, "crystals": ["V₂O₅ is indexed in Pmmn, with a = 3.537 Å, b = 11.553 Å, c = 4.222 Å, as DFT relaxed it. It started from the Crystallography Open Database's entry 2020756, which PET-MAD relaxed first."], "structure_relaxed_by_PET_MAD": {"cell_angstrom": [[-10.611, 0.0, 0.0], [-3.537, -11.553, 0.0], [0.0, 0.0, 28.969]], "elements": ["O", "O", "O", "O", "O", "O", "V", "V", "V", "V", "V", "V", "O", "O", "O", "O", "O", "O", "O", "O", "O", "O", "O", "O", "O", "O", "O", "O", "O", "O", "V", "V", "V", "V", "V", "V", "O", "O", "O", "O", "O", "O", "O", "O", "O", "O", "O", "O", "V", "V", "V", "V", "V", "V", "O", "O", "O", "O", "O", "O", "O", "O", "O", "O", "O", "O", "O", "O", "O", "O", "O", "O", "V", "V", "V", "V", "V", "V", "O", "O", "O", "O", "O", "O", "Pt", "Pt", "Pt", "Pt", "Pt", "Pt", "Pt", "Pt", "Pt", "Pt", "Pt", "Pt", "Pt", "Pt", "Pt", "Pt", "Pt", "Pt", "Pt", "Pt", "Pt", "Pt", "Pt", "Pt", "Pt", "Pt", "Pt", "Pt", "Pt", "Pt", "Pt", "Pt", "Pt", "Pt", "Pt", "Pt", "Pt", "Pt", "Pt", "Pt", "Pt", "Pt", "Pt", "Pt", "Pt", "Pt", "Pt", "Pt", "Pt", "Pt", "Pt", "Pt", "Pt", "Pt", "Pt", "Pt", "Pt", "Pt", "Pt", "Pt", "Pt", "Pt", "Pt", "Pt", "Pt", "Pt", "Pt", "Pt", "Pt", "Pt", "Pt", "Pt", "Pt", "Pt", "Pt", "Pt", "Pt", "Pt", "Pt", "Pt"], "positions_angstrom": [[-8.842, -4.045, 5.5], [-5.305, -4.045, 5.5], [-1.768, -4.045, 5.5], [-8.842, -7.507, 5.501], [-5.305, -7.507, 5.501], [-12.379, -7.507, 5.501], [-8.842, -4.052, 7.059], [-5.305, -4.052, 7.059], [-1.768, -4.052, 7.059], [-8.842, -7.499, 7.06], [-5.305, -7.499, 7.06], [-12.379, -7.499, 7.06], [-8.842, -5.776, 7.499], [-5.305, -5.776, 7.499], [-1.768, -5.776, 7.499], [-10.611, -7.916, 7.532], [-7.074, -7.916, 7.532], [-3.537, -7.916, 7.532], [-10.611, -3.635, 7.531], [-7.074, -3.635, 7.531], [-3.537, -3.635, 7.531], [-8.842, -9.503, 7.565], [-5.305, -9.503, 7.565], [-12.38, -9.503, 7.565], [-8.842, -2.049, 7.565], [-5.305, -2.049, 7.565], [-1.768, -2.049, 7.565], [-10.611, -11.553, 7.566], [-7.074, -11.553, 7.566], [-14.148, -11.553, 7.566], [-10.611, -1.709, 8.079], [-7.074, -1.709, 8.079], [-3.537, -1.709, 8.079], [-10.611, -9.843, 8.079], [-7.074, -9.843, 8.079], [-3.537, -9.843, 8.079], [-10.611, -1.695, 9.652], [-7.074, -1.695, 9.652], [-3.537, -1.695, 9.652], [-10.611, -9.858, 9.652], [-7.074, -9.858, 9.652], [-3.537, -9.858, 9.652], [-8.843, -4.081, 9.777], [-5.306, -4.081, 9.777], [-1.769, -4.081, 9.777], [-8.843, -7.472, 9.777], [-5.306, -7.472, 9.777], [-12.38, -7.472, 9.777], [-8.845, -4.068, 11.343], [-5.314, -4.06, 11.345], [-1.766, -4.064, 11.345], [-8.842, -7.487, 11.343], [-5.314, -7.481, 11.343], [-12.384, -7.492, 11.353], [-8.843, -5.779, 11.876], [-5.307, -5.768, 11.875], [-1.766, -5.785, 11.874], [-10.608, -7.849, 11.884], [-7.077, -7.83, 11.889], [-3.553, -7.843, 11.886], [-10.605, -3.719, 11.886], [-7.084, -3.716, 11.889], [-3.536, -3.717, 11.873], [-8.835, -9.44, 11.829], [-5.327, -9.439, 11.816], [-12.39, -9.412, 12.068], [-8.84, -2.106, 11.826], [-5.321, -2.12, 11.9], [-1.752, -2.123, 11.909], [-7.093, 0.017, 11.85], [-3.539, -0.007, 11.812], [0.009, 0.015, 11.834], [-10.586, -1.69, 12.29], [-7.095, -1.692, 12.299], [-3.539, -1.713, 12.288], [-10.581, -9.841, 12.342], [-7.083, -9.861, 12.271], [-3.591, -9.845, 12.33], [-10.474, -1.57, 13.901], [-7.177, -1.58, 13.912], [-3.549, -1.618, 13.883], [-10.367, -9.972, 13.938], [-7.086, -9.976, 13.887], [-3.822, -9.99, 13.924], [-11.211, -8.052, 16.176], [-9.961, -5.758, 16.173], [-8.714, -3.475, 16.187], [-7.452, -1.18, 16.039], [-9.825, -10.347, 16.07], [-8.552, -8.04, 16.183], [-7.302, -5.755, 16.182], [-6.05, -3.463, 16.172], [-4.795, -1.14, 16.195], [-7.132, -10.336, 16.014], [-5.889, -8.038, 16.185], [-4.647, -5.748, 16.173], [-3.407, -3.446, 16.184], [-2.189, -1.131, 16.196], [-4.437, -10.352, 16.028], [-3.234, -8.045, 16.2], [-12.611, -5.753, 16.166], [-11.377, -3.466, 16.197], [-10.15, -1.174, 16.015], [-12.437, -10.384, 16.212], [-11.222, -8.082, 18.773], [-9.991, -5.764, 18.773], [-8.755, -3.438, 18.786], [-7.522, -1.128, 18.628], [-9.796, -10.394, 18.665], [-8.57, -8.086, 18.781], [-7.338, -5.762, 18.779], [-6.106, -3.444, 18.772], [-4.871, -1.13, 18.775], [-7.154, -10.393, 18.598], [-5.923, -8.091, 18.784], [-4.687, -5.767, 18.772], [-3.45, -3.451, 18.779], [-2.201, -1.133, 18.779], [-4.51, -10.392, 18.618], [-3.271, -8.087, 18.793], [-2.032, -5.765, 18.769], [-0.792, -3.44, 18.793], [-10.16, -1.132, 18.603], [-12.462, -10.396, 18.797], [-11.941, -9.158, 21.202], [-10.703, -6.848, 21.202], [-9.465, -4.537, 21.202], [-8.227, -2.226, 21.202], [-6.989, 0.084, 21.202], [-9.288, -9.158, 21.202], [-8.05, -6.848, 21.202], [-6.812, -4.537, 21.202], [-5.574, -2.226, 21.202], [-4.336, 0.084, 21.202], [-6.636, -9.158, 21.202], [-5.398, -6.848, 21.202], [-4.16, -4.537, 21.202], [-2.922, -2.226, 21.202], [-1.684, 0.084, 21.202], [-3.983, -9.158, 21.202], [-2.745, -6.848, 21.202], [-1.507, -4.537, 21.202], [-0.269, -2.226, 21.202], [0.969, 0.084, 21.202], [-9.347, -7.618, 23.469], [-8.109, -5.307, 23.469], [-6.871, -2.996, 23.469], [-5.633, -0.686, 23.469], [-7.932, -9.928, 23.469], [-6.694, -7.618, 23.469], [-5.456, -5.307, 23.469], [-4.219, -2.996, 23.469], [-2.981, -0.686, 23.469], [-5.28, -9.928, 23.469], [-4.042, -7.618, 23.469], [-2.804, -5.307, 23.469], [-1.566, -2.996, 23.469], [-0.328, -0.686, 23.469], [-2.627, -9.928, 23.469], [-1.389, -7.618, 23.469], [-10.762, -5.307, 23.469], [-9.524, -2.996, 23.469], [-8.286, -0.686, 23.469], [-10.585, -9.928, 23.469]]}, "structure_relaxed_by_DFT": {"cell_angstrom": [[-10.611, 0.0, 0.0], [-3.537, -11.553, 0.0], [0.0, 0.0, 28.969]], "elements": ["O", "O", "O", "O", "O", "O", "V", "V", "V", "V", "V", "V", "O", "O", "O", "O", "O", "O", "O", "O", "O", "O", "O", "O", "O", "O", "O", "O", "O", "O", "V", "V", "V", "V", "V", "V", "O", "O", "O", "O", "O", "O", "O", "O", "O", "O", "O", "O", "V", "V", "V", "V", "V", "V", "O", "O", "O", "O", "O", "O", "O", "O", "O", "O", "O", "O", "O", "O", "O", "O", "O", "O", "V", "V", "V", "V", "V", "V", "O", "O", "O", "O", "O", "O", "Pt", "Pt", "Pt", "Pt", "Pt", "Pt", "Pt", "Pt", "Pt", "Pt", "Pt", "Pt", "Pt", "Pt", "Pt", "Pt", "Pt", "Pt", "Pt", "Pt", "Pt", "Pt", "Pt", "Pt", "Pt", "Pt", "Pt", "Pt", "Pt", "Pt", "Pt", "Pt", "Pt", "Pt", "Pt", "Pt", "Pt", "Pt", "Pt", "Pt", "Pt", "Pt", "Pt", "Pt", "Pt", "Pt", "Pt", "Pt", "Pt", "Pt", "Pt", "Pt", "Pt", "Pt", "Pt", "Pt", "Pt", "Pt", "Pt", "Pt", "Pt", "Pt", "Pt", "Pt", "Pt", "Pt", "Pt", "Pt", "Pt", "Pt", "Pt", "Pt", "Pt", "Pt", "Pt", "Pt", "Pt", "Pt", "Pt", "Pt"], "positions_angstrom": [[-8.842, -4.045, 5.5], [-5.305, -4.045, 5.5], [-1.768, -4.045, 5.5], [-8.842, -7.507, 5.501], [-5.305, -7.507, 5.501], [-12.379, -7.507, 5.501], [-8.842, -4.052, 7.059], [-5.305, -4.052, 7.059], [-1.768, -4.052, 7.059], [-8.842, -7.499, 7.06], [-5.305, -7.499, 7.06], [-12.379, -7.499, 7.06], [-8.842, -5.776, 7.499], [-5.305, -5.776, 7.499], [-1.768, -5.776, 7.499], [-10.611, -7.916, 7.532], [-7.074, -7.916, 7.532], [-3.537, -7.916, 7.532], [-10.611, -3.635, 7.531], [-7.074, -3.635, 7.531], [-3.537, -3.635, 7.531], [-8.842, -9.503, 7.565], [-5.305, -9.503, 7.565], [-12.38, -9.503, 7.565], [-8.842, -2.049, 7.565], [-5.305, -2.049, 7.565], [-1.768, -2.049, 7.565], [-10.611, -11.553, 7.566], [-7.074, -11.553, 7.566], [-14.148, -11.553, 7.566], [-10.611, -1.709, 8.079], [-7.074, -1.709, 8.079], [-3.537, -1.709, 8.079], [-10.611, -9.843, 8.079], [-7.074, -9.843, 8.079], [-3.537, -9.843, 8.079], [-10.611, -1.695, 9.652], [-7.074, -1.695, 9.652], [-3.537, -1.695, 9.652], [-10.611, -9.858, 9.652], [-7.074, -9.858, 9.652], [-3.537, -9.858, 9.652], [-8.843, -4.081, 9.777], [-5.306, -4.081, 9.777], [-1.769, -4.081, 9.777], [-8.843, -7.472, 9.777], [-5.306, -7.472, 9.777], [-12.38, -7.472, 9.777], [-8.847, -4.077, 11.347], [-5.322, -4.071, 11.347], [-1.776, -4.064, 11.356], [-8.833, -7.485, 11.347], [-5.309, -7.48, 11.347], [-12.38, -7.492, 11.356], [-8.847, -5.781, 11.882], [-5.312, -5.775, 11.882], [-1.774, -5.778, 11.872], [-10.595, -7.847, 11.898], [-7.072, -7.836, 11.909], [-3.548, -7.842, 11.897], [-10.61, -3.714, 11.896], [-7.087, -3.721, 11.908], [-3.562, -3.71, 11.898], [-8.819, -9.472, 11.705], [-5.314, -9.458, 11.702], [-12.38, -9.437, 11.947], [-8.847, -2.098, 11.697], [-5.34, -2.084, 11.708], [-1.782, -2.12, 11.946], [-7.111, 0.021, 11.654], [-3.511, -0.026, 11.661], [-0.006, -0.0, 11.664], [-10.588, -1.688, 12.176], [-7.103, -1.676, 12.128], [-3.603, -1.701, 12.194], [-10.559, -9.858, 12.188], [-7.061, -9.881, 12.13], [-3.574, -9.868, 12.181], [-10.374, -1.479, 13.771], [-7.142, -1.49, 13.741], [-3.849, -1.487, 13.788], [-10.319, -10.082, 13.778], [-7.043, -10.067, 13.743], [-3.796, -10.082, 13.774], [-11.049, -8.073, 15.876], [-9.783, -5.793, 15.841], [-8.536, -3.515, 15.863], [-7.288, -1.209, 15.806], [-9.676, -10.376, 15.825], [-8.389, -8.068, 15.86], [-7.131, -5.79, 15.844], [-5.874, -3.512, 15.856], [-4.598, -1.202, 15.823], [-6.987, -10.368, 15.808], [-5.728, -8.065, 15.864], [-4.478, -5.787, 15.842], [-3.216, -3.506, 15.877], [-1.994, -1.179, 15.911], [-4.291, -10.381, 15.827], [-3.075, -8.066, 15.883], [-12.437, -5.79, 15.844], [-11.189, -3.514, 15.879], [-9.984, -1.196, 15.831], [-12.279, -10.4, 15.912], [-11.129, -8.105, 18.454], [-9.903, -5.787, 18.438], [-8.659, -3.467, 18.451], [-7.407, -1.161, 18.361], [-9.686, -10.424, 18.386], [-8.479, -8.108, 18.447], [-7.25, -5.786, 18.441], [-6.009, -3.467, 18.443], [-4.769, -1.158, 18.378], [-7.047, -10.422, 18.363], [-5.83, -8.109, 18.451], [-4.599, -5.787, 18.439], [-3.359, -3.471, 18.452], [-2.102, -1.162, 18.465], [-4.407, -10.419, 18.376], [-3.179, -8.106, 18.462], [-1.946, -5.788, 18.441], [-0.7, -3.47, 18.462], [-10.047, -1.164, 18.385], [-12.358, -10.419, 18.466], [-12.022, -9.081, 20.84], [-10.784, -6.77, 20.84], [-9.546, -4.459, 20.84], [-8.308, -2.149, 20.84], [-7.07, 0.162, 20.84], [-9.369, -9.081, 20.84], [-8.131, -6.77, 20.84], [-6.893, -4.459, 20.84], [-5.655, -2.149, 20.84], [-4.417, 0.162, 20.84], [-6.716, -9.081, 20.84], [-5.478, -6.77, 20.84], [-4.24, -4.459, 20.84], [-3.002, -2.149, 20.84], [-1.765, 0.162, 20.84], [-4.064, -9.081, 20.84], [-2.826, -6.77, 20.84], [-1.588, -4.459, 20.84], [-0.35, -2.149, 20.84], [0.888, 0.162, 20.84], [-9.428, -7.54, 23.106], [-8.19, -5.23, 23.106], [-6.952, -2.919, 23.106], [-5.714, -0.608, 23.106], [-8.013, -9.851, 23.106], [-6.775, -7.54, 23.106], [-5.537, -5.23, 23.106], [-4.3, -2.919, 23.106], [-3.062, -0.608, 23.106], [-5.361, -9.851, 23.106], [-4.123, -7.54, 23.106], [-2.885, -5.23, 23.106], [-1.647, -2.919, 23.106], [-0.409, -0.608, 23.106], [-2.708, -9.851, 23.106], [-1.47, -7.54, 23.106], [-10.843, -5.23, 23.106], [-9.605, -2.919, 23.106], [-8.367, -0.608, 23.106], [-10.666, -9.851, 23.106]]}, "notes_on_the_results": {"warnings": ["The ceramic itself would cleave for less than the work of adhesion, at 0.52 J/m²."]}, "run_times": ["search of a film's placings with PET-MAD (164 atoms): 263 s on 16 vCPUs (AMD EPYC).", "r²SCAN+rVV10 relaxation of a slab, 5 runs (80 to 164 atoms): 51 to 1,139 s each on 16 vCPUs (AMD EPYC, Intel Xeon).", "r²SCAN+rVV10 levels of a slab (164 atoms): 297 s on 16 vCPUs (Intel Xeon)."]}